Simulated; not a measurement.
{"formula": "K3CdB5O10", "space_group": "P2_1/c", "property": "relaxed structure and ground state", "method": {"name": "r²SCAN", "program": "dft", "in_general": "The crystal is relaxed with density functional theory in a plane-wave PAW code, using r²SCAN, a meta-GGA functional, with spin. DFT starts from a learned potential's guess (PET-MAD or PET-OMat) where that lies near the starting structure, and from the starting structure too where the guess goes far. A few collinear magnetic orders are tried wherever a moment survives, and the relaxation keeps the starting symmetry unless such an order lowers it. All this is at 0 K, for perfectly ordered crystals, without zero-point energy, spin–orbit coupling, a Hubbard U or long-range dispersion forces."}, "values": {"volume_Å3_per_atom": 13.47, "density_g_per_cm3": 2.88, "formation_energy_eV_per_atom": -2.408, "cohesive_energy_eV_per_atom": 5.72, "band_gap_eV": 4.5, "least_direct_gap_eV": 4.56, "magnetic_order": "none"}, "structure": {"cell": {"a": 7.563, "b": 18.825, "c": 8.364, "beta": 120.75}, "sites": [["K", "4e", 0.1064, 0.0778, 0.132], ["K", "4e", 0.1334, 0.0636, 0.6959], ["K", "4e", 0.3076, 0.7471, 0.0735], ["Cd", "4e", 0.4113, 0.5891, 0.3638], ["B", "4e", 0.0251, 0.1858, 0.3461], ["B", "4e", 0.2748, 0.2178, -0.0123], ["B", "4e", 0.3558, 0.5718, 0.9839], ["B", "4e", 0.3765, 0.565, 0.7007], ["B", "4e", 0.4003, 0.1544, 0.5513], ["O", "4e", 0.07, 0.2415, 0.8836], ["O", "4e", 0.1619, 0.6667, 0.2866], ["O", "4e", 0.1802, 0.1372, 0.4466], ["O", "4e", 0.2748, 0.5462, 0.0815], ["O", "4e", 0.2811, 0.5457, 0.8017], ["O", "4e", 0.3275, 0.5279, 0.5452], ["O", "4e", 0.3057, 0.1477, 0.0033], ["O", "4e", 0.4298, 0.2319, 0.5656], ["O", "4e", 0.5024, 0.6246, 0.0487], ["O", "4e", 0.5067, 0.6226, 0.7608]], "relaxed_in": "r²SCAN", "starting_structure": "a measured one from the Crystallography Open Database", "before_relaxation": {"space_group": "P2_1/c", "cell": {"a": 7.671, "b": 19.177, "c": 8.287, "beta": 120.98}, "sites": [["K", "4e", 0.1346, 0.0781, 0.1411], ["K", "4e", 0.1557, 0.0655, 0.7015], ["K", "4e", 0.2741, 0.7474, 0.0544], ["Cd", "4e", 0.3726, 0.5973, 0.3479], ["B", "4e", 0.0626, 0.1896, 0.3656], ["B", "4e", 0.309, 0.2165, 0.0004], ["B", "4e", 0.3367, 0.5742, 0.9767], ["B", "4e", 0.3502, 0.5694, 0.6865], ["B", "4e", 0.4313, 0.1584, 0.5632], ["O", "4e", 0.108, 0.2398, 0.8995], ["O", "4e", 0.1278, 0.6717, 0.2573], ["O", "4e", 0.213, 0.1415, 0.4584], ["O", "4e", 0.2631, 0.5475, 0.0768], ["O", "4e", 0.2666, 0.5473, 0.794], ["O", "4e", 0.2968, 0.5353, 0.5273], ["O", "4e", 0.3392, 0.1478, 0.0156], ["O", "4e", 0.4624, 0.2343, 0.5782], ["O", "4e", 0.4744, 0.6282, 0.0375], ["O", "4e", 0.4754, 0.6268, 0.7457]]}}, "measured": ["Measured at an unlisted temperature: a = 7.671 Å, b = 19.177 Å, c = 8.287 Å and β = 120.98° (Yu et al., Journal of Solid State Chemistry, 2011; COD 1563216). The relaxed volume is 2.1% smaller. In the measured cell, the relaxed fractional coordinates put every atom within 0.30 Å of its measured place."], "notes_on_the_results": {"notes": ["Relaxed K₃CdB₅O₁₀: space group P2_1/c, 76 atoms in the primitive cell, 13.47 Å³ per atom, 2.88 g/cm³", "Neighbours: K1 has 8 O (7 at 2.61 to 2.98 and 1 at 3.35 Å) [1 more O at 3.65 Å]. K2 has 7 O at 2.67 to 3.16 Å [1 more O at 3.57 Å]. K3 has 8 O at 2.63 to 3.41 Å [3 more O at 3.74 to 3.85 Å]. Cd has 5 O (4 at 2.15 to 2.24 and 1 at 2.79 Å) [2 more O at 3.08 to 3.12 Å]. B1, B2, B3 and B4 have 3 O at 1.33 to 1.41 Å. B5 has 4 O (2 at 1.47 and 2 at 1.48 Å). O1 has 2 B at 1.41 Å (121° apart) and 2 K at 3.06 and 3.41 Å. O2 has 1 B at 1.33 Å, 1 Cd at 2.21 Å (B–O–Cd 144°) and 3 K (1 at 2.63, 1 at 2.95 and 1 at 2.97 Å). O3, O8, O9 and O10 have 2 B at 1.38 to 1.48 Å (125 to 126° apart) and 2 K at 2.64 to 2.93 Å. O4 and O7 have 1 B at 1.33 to 1.34 Å, 1 Cd at 2.15 to 2.19 Å (B–O–Cd 115 to 130°) and 2 K at 2.61 to 2.77 Å. O5 has 2 B at 1.41 Å (121° apart) and 3 K (1 at 2.69, 1 at 3.16 and 1 at 3.35 Å). O6 has 1 B at 1.35 Å, 2 Cd at 2.24 and 2.79 Å and 3 K (1 at 2.92, 1 at 2.98 and 1 at 3.04 Å). The shortest K–B distance is 2.97 Å, Cd–B 3.00 Å, K–Cd 3.41 Å, K–K 3.52 Å and Cd–Cd 3.89 Å.", "Formation energy: −2.408 eV per atom, from bcc K (space group Im-3m), hcp Cd (space group P6_3/mmc), α-rhombohedral B (space group R-3m) and O₂ molecules.", "Magnetism: no moments survive from a start with parallel spins.", "Band gap (r²SCAN): 4.50 eV, indirect, from a point near k = (0.33, 0, −0.4) to Γ. The least direct gap is 4.56 eV, at Γ. Here k is in the reciprocal axes of the conventional cell."]}, "run_times": {"this_calculation": ["The learned potential PET-MAD, first guess at the structure, which DFT may not use (76 atoms): 24 s on 4 vCPUs (Intel Xeon).", "r²SCAN single point, 2 runs (76 atoms): 32 s (10 k-points, spin-polarised) and 32 s (48 k-points) on 16 vCPUs (AMD EPYC).", "r²SCAN relaxation (76 atoms, 10 k-points, 10 steps): 77 s on 16 vCPUs (Intel Xeon).", "r²SCAN single point with band energies, 2 runs (76 atoms, 10 k-points): 18 s (bands at 15 k-points) and 35 s (bands at 43 k-points) on 16 vCPUs (AMD EPYC).", "Together these used 53 vCPU-minutes."]}}